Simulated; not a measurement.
{"formula": "Pd14AuTe", "space_group": "Amm2", "property": "electric field gradients and quadrupole couplings", "method": {"name": "r²SCAN", "program": "our DFT code", "known_error": "These runs use our DFT code's usual PAW data, as the ground state did."}, "notes": ["The gradients are for atoms at rest. Vzz is the tensor's principal value of largest size. A coupling is the size of eQVzz/h, for the isotope's tabulated quadrupole moment Q (Stone, IAEA, INDC(NDS)-0833, 2021). A site's number counts its element's sites in the structure's order.", "Spin–orbit coupling is left out, which can move the gradients at and beside Au and Te. In our tests it moved some heavy elements' by next to nothing, and Bi's in Bi₂Se₃ by over half.", "The gradients are those of the magnetic state, whose order, uneven filling of the orbitals or slight distortion can give a site a gradient or an asymmetry that the structure's symmetry forbids. Where it makes a site's atoms differ, the largest is given. An NQR line leaves out the hyperfine field of that order, which would split it."], "caution": "Some of these results are doubtful; see the notes after them.", "structure": {"cell": {"a": 9.094, "b": 5.783, "c": 9.452}, "sites": [["Pd", "2a", 0, 0, 0], ["Pd", "2a", 0, 0, 0.4964], ["Pd", "4c", 0.2447, 0, 0.6756], ["Pd", "4c", 0.2458, 0, 0.1792], ["Pd", "4d", 0, 0.249, 0.7484], ["Pd", "4e", 0.5, 0.2489, 0.6096], ["Pd", "8f", 0.249, 0.247, 0.9282], ["Au", "2b", 0.5, 0, 0.3575], ["Te", "2b", 0.5, 0, 0.8589]], "relaxed_in": "r²SCAN", "starting_structure": "a calculated one from the Alexandria database"}, "values": {"sites": {"Pd1": {"Vzz_1e21_V_per_m2": 1.82, "asymmetry": 0.5, "isotope": "105Pd", "quadrupole_coupling_size_MHz": 29.0, "highest_NQR_line_MHz": 8.33}, "Pd2": {"Vzz_1e21_V_per_m2": 1.09, "asymmetry": 0.3, "isotope": "105Pd", "quadrupole_coupling_size_MHz": 17.4, "highest_NQR_line_MHz": 5.14}, "Pd3": {"Vzz_1e21_V_per_m2": -2.58, "asymmetry": 0.77, "isotope": "105Pd", "quadrupole_coupling_size_MHz": 41.1, "highest_NQR_line_MHz": 11.3}, "Pd4": {"Vzz_1e21_V_per_m2": 1.36, "asymmetry": 0.09, "isotope": "105Pd", "quadrupole_coupling_size_MHz": 21.7, "highest_NQR_line_MHz": 6.5}, "Pd5": {"Vzz_1e21_V_per_m2": 1.47, "asymmetry": 0.74, "isotope": "105Pd", "quadrupole_coupling_size_MHz": 23.5, "highest_NQR_line_MHz": 6.48}, "Pd6": {"Vzz_1e21_V_per_m2": 7.94, "asymmetry": 0.2, "isotope": "105Pd", "quadrupole_coupling_size_MHz": 127, "highest_NQR_line_MHz": 37.7}, "Pd7": {"Vzz_1e21_V_per_m2": 3.95, "asymmetry": 0.41, "isotope": "105Pd", "quadrupole_coupling_size_MHz": 63.1, "highest_NQR_line_MHz": 18.4}, "Au": {"Vzz_1e21_V_per_m2": 16.3, "asymmetry": 0.29, "Vzz_axis": "along b (towards a neighbouring Te)", "isotope": "197Au", "quadrupole_coupling_size_MHz": 215, "highest_NQR_line_MHz": 109}, "Te": {"Vzz_1e21_V_per_m2": 10.1, "asymmetry": 0.14}}}, "ground_state": {"method": "r²SCAN", "program": "our DFT code", "energy_above_hull_meV_per_atom": 55, "magnetic_order": "ferromagnetic", "kind_of_order_is_decided_in_this_method": false}, "notes_on_the_results": {"notes": ["By Löwdin's projections in our DFT code, Au's d orbitals hold 9.72 electrons, and dxy + dx²−y² − (dxz + dyz)/2 − dz² is +0.04, with z along the axis of Vzz. These counts move charge from anions to cations, so they compare only between sites with like neighbours, and to about 0.03 electron. A positive imbalance makes Vzz more positive, but uneven p orbitals, which aren't counted, often outweigh it.", "The gradient at Pd1, Pd2, Pd3, Pd4, Pd5, Pd6 and Pd7 is what is left of large parts that cancel. In our repeats of gradients over 0.3 × 10²¹ V/m² that passed our other checks, our DFT code's and VASP's sizes differed by over a quarter at 3 of 36 sites of Pd.", "The gradient at Au is less sure than the known error says. Those of linear gold(I) were 11 to 38% too small, and those of square-planar gold(III) up to 1.9 mm/s off, most of all where the measured one is near zero.", "At Pd1, Pd2, Pd3, Pd4, Pd5, Pd6, Pd7 and Te, a coarser mesh of k-points may change the gradient by up to a quarter, or by 0.04 × 10²¹ V/m² where it is small.", "The remaining notes are on the crystal's structure and ground state.", "The magnetic order is undecided, since the lowest states are too close to rank with confidence. DFT often gives a metal weak moments that the real one lacks, so this one's may not be real."]}, "run_times": {"this_property": ["Our DFT code, r²SCAN single point with electric field gradients (16 atoms, 864 k-points, spin-polarised): 4.5 min on 16 vCPUs (Intel Xeon).", "Our DFT code, r²SCAN single point with electric field gradients on a coarser k-mesh as a check (16 atoms, 360 k-points, spin-polarised): 77 s on 16 vCPUs (Intel Xeon).", "Our DFT code, r²SCAN single point (16 atoms, 960 k-points, spin-polarised): 8.4 min on 16 vCPUs (Intel Xeon).", "Together these used 3.8 vCPU-hours."]}}